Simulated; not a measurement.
{"material": "amorphous SiO₂/largely crystalline HfO₂ with an oxide layer of 75% Ti and 25% Pr", "family": "dipole layers between amorphous silica and largely crystalline hafnia", "design": {"dopant": "Ti", "codopant": "Pr", "share": 25}, "added_cations_1e14_per_cm2": {"Pr": 1.81, "Ti": 5.44}, "method": "Learned potentials made this structure. NEP89 quenched the two films, and PET-MAD relaxed them, and then, with every mass set to 25 u, melted the middle of the stack at 5000 K, held it at 3200 K for 4.5 ps, cooled it to 1400 K in 9 ps and then to 100 K, and relaxed it. r²SCAN in our DFT code at 500 eV (PAW, Γ point, dipole correction) then relaxed it for up to 12 steps, towards 0.12 eV/Å. Atoms tagged 0 stayed where the potentials put them, and those tagged 2 moved as one body. The undoped stacks' and crystalline oxides' values were calculated beforehand in our DFT code, with the same PAW files. A threshold shift is the vacuum step of a blank, which is the same stack with a layer of HfO₂, less this stack's. The learned potential is poor for open 4f shells, so it melted La in place of Pr, and only the DFT relaxation tells the two apart. There Pr is trivalent, with its 4f electrons held in the core, so their levels are left out of the gap.", "check_against_measurements": "This method missed its check: for six elements, differences between mean shifts were 0.32 V off, where 0.25 was allowed and predicting no change gives 0.44. That supports a large change's direction, and not its size. The other quantities are unchecked. No measured shift was compared for Pr. Measured with Ti alone, in other stacks: about +0.25 V for 1 nm of its oxide (Maeng et al., Applied Physics Letters 96, 082905, 2010).", "limits": "There is no silicon channel, gate metal or fixed charge, and the layer was put at the interface by hand. The potentials have no explicit long-range electrostatics. PET-MAD's energies favour large dipoles more than r²SCAN's do, so it probably exaggerates differences between layers. The slab's free faces can set its gap. The melt's height is fixed by an assumed volume for each oxide, which the added thickness mostly repeats.", "note": "This is one small glass. Its step scatters from glass to glass by 0.6 to 1.2 V, depending on the layer, so only the mean of many is a prediction. A state's shares are as our DFT code divides it among the atoms, and another division would give other shares.", "caution": "Some of these results are doubtful; see the notes after them.", "zero_of_the_shifts": "The blank only adds HfO₂ to HfO₂, which should shift nothing, yet its vacuum step lies 0.26 ± 0.05 V from that of the stack with no layer, for an unknown cause. So the zero of these shifts is unsure by about that much, and those from the blank were mostly more negative than the measured ones. This layer's mean shift is negative from the blank and positive from the stack with no layer, so the calculation doesn't show which way it moves a threshold.", "threshold_shift_of_all_cells_V": {"mean": -0.144, "standard_error": 0.068, "cells": 127, "mean_from_the_stack_with_no_layer": 0.122}, "r2SCAN": {"vacuum_step_hafnia_less_silica_eV": -0.513, "slab_gap_eV": 2.937, "highest_filled_state_shares": {"O": 0.95, "Si": 0.0, "Hf": 0.04, "Ti": 0.0, "Pr": 0.0}, "lowest_empty_state_shares": {"O": 0.22, "Si": 0.01, "Hf": 0.0, "Ti": 0.76, "Pr": 0.0}, "threshold_shift_V": -0.455, "largest_force_left_eV_per_angstrom": 0.083, "dopants": {"Pr": {"effective_coordination_number": 5.7, "oxygen_bond_angstrom": 2.435, "share_of_its_oxygens_on_Si": 0.21, "share_of_its_oxygens_on_Hf": 0.79}, "Ti": {"effective_coordination_number": 4.42, "oxygen_bond_angstrom": 1.864, "share_of_its_oxygens_on_Si": 0.29, "share_of_its_oxygens_on_Hf": 0.62}}, "Si_O_Si_bridges": 43, "oxygens_on_one_Si": 10, "O_O_bonds": 0}, "structure_from_the_learned_potentials": {"cell_angstrom": [10.5, 10.5, 29.0], "elements": "O O O Si O O Si O O Si Si Si O O Si Si O Si O Si O Si Si Si O O Si O Si O O O Si Si O O Si O O Si O O Si O O O O O O O O O O Si O Si Si O O Si O O O O O O O O Si O O O O Hf Hf O O O O O O O O Hf Hf O O Hf O O O Hf O O O O Hf Hf O O O O Hf O Hf O O O Hf O Hf Hf O O O O O Hf Hf Hf O O O Hf Hf O O Hf O Hf O O O Hf O Hf O O O O Hf O Hf O O O O Ti O O Pr O Pr O O O Ti O O O O O Ti O Ti Ti Ti", "tags": "01101111001111000100001000001101110101111011110100001100111001111000101021211221222121121211111111222211122221221211122112212211122222112112221111111111111111111111111", "positions_angstrom": [[9.99, 1.163, 5.309], [6.947, 1.2, 10.822], [9.011, 3.537, 14.558], [6.334, 0.602, 7.098], [0.01, 8.557, 9.214], [10.496, 1.309, 13.964], [9.039, 2.106, 13.755], [0.571, 9.812, 11.314], [8.33, 4.993, 7.801], [7.31, 4.896, 9.065], [0.037, 1.582, 9.12], [4.218, 8.717, 9.841], [7.917, 9.251, 10.579], [0.161, 2.805, 10.172], [10.016, 8.405, 7.689], [2.273, 7.023, 6.919], [2.165, 5.665, 6.021], [8.286, 8.059, 11.604], [5.89, 4.426, 8.385], [10.462, 2.546, 6.098], [2.137, 4.033, 8.09], [7.879, 7.685, 5.875], [5.11, 4.845, 10.68], [8.198, 4.75, 6.184], [9.816, 9.944, 7.188], [5.176, 10.099, 6.546], [4.969, 8.501, 6.768], [7.59, 0.715, 6.08], [6.227, 2.345, 11.693], [6.448, 5.75, 10.15], [8.616, 7.689, 7.313], [5.332, 3.249, 10.698], [9.377, 3.352, 11.033], [10.473, 5.998, 11.296], [2.608, 6.528, 8.444], [8.183, 3.82, 9.998], [9.007, 10.452, 5.863], [5.142, 5.455, 12.204], [3.59, 4.971, 10.161], [7.75, 0.2, 9.878], [2.592, 0.934, 12.19], [3.49, 7.952, 6.324], [5.326, 7.092, 12.292], [9.168, 6.896, 10.853], [9.182, 0.822, 9.537], [5.175, 1.456, 12.63], [8.546, 9.016, 5.112], [9.202, 2.144, 12.105], [6.987, 0.029, 8.463], [0.841, 7.789, 6.968], [8.214, 6.169, 5.341], [1.482, 3.083, 5.737], [4.525, 7.597, 10.971], [4.089, 0.251, 12.25], [6.249, 7.796, 6.03], [5.566, 3.624, 6.986], [2.293, 5.187, 9.247], [6.898, 7.479, 12.194], [1.251, 0.513, 9.148], [2.477, 4.132, 6.505], [10.492, 2.224, 7.68], [7.086, 3.3, 12.602], [4.529, 10.078, 10.794], [2.615, 8.879, 9.618], [7.932, 5.219, 16.306], [5.664, 2.043, 7.298], [4.088, 3.887, 6.358], [4.992, 8.235, 8.357], [1.154, 9.545, 9.828], [6.736, 4.058, 5.937], [0.96, 5.538, 10.098], [9.41, 3.754, 5.754], [3.723, 0.334, 21.875], [9.048, 0.437, 19.774], [2.31, 5.591, 22.36], [2.562, 3.982, 18.205], [2.461, 9.026, 20.216], [8.931, 2.092, 23.839], [8.933, 9.088, 23.84], [6.388, 1.816, 16.664], [1.195, 0.341, 22.074], [6.446, 3.842, 22.075], [0.873, 9.092, 23.886], [6.555, 5.549, 18.188], [10.227, 0.34, 23.466], [8.904, 9.133, 16.359], [2.682, 7.213, 18.22], [2.311, 9.091, 22.36], [5.486, 6.704, 16.961], [8.932, 5.592, 23.842], [7.692, 0.551, 18.32], [9.169, 3.81, 19.845], [7.774, 2.178, 20.274], [7.997, 7.112, 18.037], [7.787, 5.603, 20.142], [3.532, 8.732, 16.119], [3.966, 7.404, 19.785], [7.998, 0.376, 16.289], [8.974, 7.335, 21.882], [3.681, 9.089, 23.832], [8.975, 0.336, 21.883], [0.873, 2.092, 23.887], [1.566, 9.041, 18.166], [8.303, 9.054, 20.236], [1.378, 5.646, 18.579], [6.447, 0.343, 22.074], [3.722, 3.838, 21.876], [1.194, 3.841, 22.071], [4.974, 7.341, 23.461], [0.17, 7.472, 18.416], [7.563, 9.092, 22.367], [2.309, 2.092, 22.359], [0.157, 10.238, 18.894], [6.121, 2.091, 23.888], [2.577, 5.542, 20.251], [5.284, 3.325, 14.785], [10.288, 2.23, 19.56], [4.974, 0.34, 23.46], [10.227, 3.84, 23.465], [3.952, 0.22, 19.821], [10.367, 5.454, 19.916], [1.196, 7.34, 22.073], [6.448, 7.342, 22.076], [3.91, 3.778, 19.656], [4.974, 3.841, 23.46], [6.121, 5.591, 23.888], [2.869, 0.181, 18.215], [5.4, 8.128, 15.563], [0.084, 4.383, 17.354], [7.561, 2.092, 22.366], [3.68, 2.089, 23.83], [3.682, 5.592, 23.831], [0.874, 5.59, 23.886], [10.227, 7.34, 23.465], [2.713, 2.113, 20.217], [9.086, 7.241, 19.708], [3.724, 7.337, 21.875], [5.185, 1.801, 19.561], [5.034, 9.044, 19.607], [8.972, 3.839, 21.883], [7.562, 5.592, 22.368], [6.121, 9.093, 23.887], [5.271, 1.412, 14.948], [6.182, 9.987, 15.682], [7.98, 3.684, 18.2], [4.139, 10.002, 13.678], [9.164, 8.542, 12.895], [9.125, 3.756, 16.499], [0.782, 6.788, 12.453], [10.216, 7.03, 15.167], [1.282, 1.881, 17.784], [1.23, 10.041, 16.405], [6.722, 4.852, 14.25], [9.416, 1.914, 16.648], [5.106, 5.774, 19.654], [1.4, 9.408, 13.838], [0.969, 0.35, 12.745], [9.841, 4.638, 11.893], [7.84, 1.173, 14.346], [4.862, 7.343, 13.795], [7.299, 7.4, 15.061], [3.404, 1.191, 15.609], [8.632, 7.354, 16.21], [5.462, 3.796, 18.219], [2.679, 10.028, 15.302], [0.16, 7.935, 13.719], [6.593, 2.243, 18.448]]}, "structure_after_r2SCAN": {"cell_angstrom": [10.5, 10.5, 29.0], "elements": "O O O Si O O Si O O Si Si Si O O Si Si O Si O Si O Si Si Si O O Si O Si O O O Si Si O O Si O O Si O O Si O O O O O O O O O O Si O Si Si O O Si O O O O O O O O Si O O O O Hf Hf O O O O O O O O Hf Hf O O Hf O O O Hf O O O O Hf Hf O O O O Hf O Hf O O O Hf O Hf Hf O O O O O Hf Hf Hf O O O Hf Hf O O Hf O Hf O O O Hf O Hf O O O O Hf O Hf O O O O Ti O O Pr O Pr O O O Ti O O O O O Ti O Ti Ti Ti", "tags": "01101111001111000100001000001101110101111011110100001100111001111000101021211221222121121211111111222211122221221211122112212211122222112112221111111111111111111111111", "positions_angstrom": [[9.99, 1.163, 5.309], [6.994, 1.284, 10.725], [9.258, 3.48, 14.441], [6.334, 0.602, 7.098], [0.051, 8.566, 9.202], [10.691, 1.259, 13.796], [9.245, 2.055, 13.659], [0.668, 9.78, 11.313], [8.33, 4.993, 7.801], [7.31, 4.896, 9.065], [0.065, 1.57, 9.117], [4.294, 8.694, 9.866], [7.92, 9.284, 10.625], [0.191, 2.815, 10.141], [10.016, 8.405, 7.689], [2.273, 7.023, 6.919], [2.165, 5.665, 6.021], [8.329, 8.067, 11.61], [5.89, 4.426, 8.385], [10.462, 2.546, 6.098], [2.137, 4.033, 8.09], [7.879, 7.685, 5.875], [5.099, 4.855, 10.739], [8.198, 4.75, 6.184], [9.816, 9.944, 7.188], [5.176, 10.099, 6.546], [4.969, 8.501, 6.768], [7.59, 0.715, 6.08], [6.264, 2.352, 11.667], [6.445, 5.727, 10.168], [8.616, 7.689, 7.313], [5.275, 3.247, 10.754], [9.402, 3.369, 10.994], [10.479, 6.017, 11.22], [2.608, 6.528, 8.444], [8.202, 3.821, 9.967], [9.007, 10.452, 5.863], [5.162, 5.455, 12.257], [3.584, 5.005, 10.191], [7.776, 0.206, 9.863], [2.814, 0.895, 12.129], [3.49, 7.952, 6.324], [5.393, 7.084, 12.412], [9.173, 6.916, 10.796], [9.228, 0.778, 9.518], [5.364, 1.344, 12.658], [8.546, 9.016, 5.112], [9.231, 2.144, 12.03], [6.987, 0.029, 8.463], [0.841, 7.789, 6.968], [8.214, 6.169, 5.341], [1.482, 3.083, 5.737], [4.588, 7.637, 11.081], [4.286, 0.162, 12.165], [6.249, 7.796, 6.03], [5.566, 3.624, 6.986], [2.302, 5.184, 9.243], [6.974, 7.438, 12.219], [1.291, 0.509, 9.136], [2.477, 4.132, 6.505], [10.492, 2.224, 7.68], [7.137, 3.318, 12.541], [4.704, 10.104, 10.658], [2.684, 8.871, 9.66], [8.327, 5.057, 16.26], [5.664, 2.043, 7.298], [4.088, 3.887, 6.358], [4.992, 8.235, 8.357], [1.218, 9.532, 9.809], [6.736, 4.058, 5.937], [0.918, 5.509, 10.012], [9.41, 3.754, 5.754], [4.47, 0.113, 21.724], [9.781, 0.207, 19.621], [3.058, 5.369, 22.209], [3.207, 3.749, 18.045], [3.206, 8.804, 20.016], [9.678, 1.871, 23.688], [9.68, 8.867, 23.689], [6.921, 1.614, 16.672], [1.942, 0.12, 21.923], [7.194, 3.621, 21.924], [1.62, 8.87, 23.735], [7.228, 5.369, 18.242], [10.974, 0.119, 23.316], [9.404, 8.944, 16.013], [3.363, 6.968, 18.065], [3.058, 8.869, 22.209], [6.02, 6.792, 17.366], [9.679, 5.371, 23.691], [8.388, 0.337, 18.186], [9.9, 3.611, 19.697], [8.492, 1.965, 20.124], [8.692, 6.936, 17.946], [8.512, 5.404, 19.999], [3.868, 8.587, 16.119], [4.735, 7.186, 19.552], [8.482, 0.188, 16.179], [9.722, 7.114, 21.731], [4.428, 8.867, 23.682], [9.722, 0.115, 21.732], [1.62, 1.87, 23.736], [2.328, 8.847, 17.947], [9.037, 8.842, 20.086], [2.065, 5.431, 18.423], [7.194, 0.122, 21.923], [4.469, 3.617, 21.725], [1.941, 3.619, 21.921], [5.722, 7.119, 23.31], [0.889, 7.305, 18.275], [8.31, 8.871, 22.216], [3.056, 1.871, 22.208], [0.887, 10.034, 18.739], [6.868, 1.87, 23.737], [3.272, 5.308, 20.081], [5.708, 3.331, 14.965], [10.974, 2.021, 19.394], [5.721, 0.119, 23.309], [10.974, 3.619, 23.315], [4.636, -0.008, 19.671], [11.084, 5.254, 19.784], [1.943, 7.119, 21.922], [7.195, 7.121, 21.925], [4.549, 3.572, 19.542], [5.722, 3.619, 23.31], [6.868, 5.369, 23.738], [3.577, 0.023, 18.045], [5.809, 7.994, 15.754], [0.632, 4.2, 17.213], [8.308, 1.871, 22.215], [4.427, 1.868, 23.679], [4.429, 5.371, 23.68], [1.622, 5.368, 23.735], [10.974, 7.119, 23.314], [3.39, 1.897, 20.07], [9.845, 7.052, 19.572], [4.471, 7.115, 21.724], [5.88, 1.596, 19.525], [5.762, 8.866, 19.445], [9.719, 3.618, 21.732], [8.309, 5.37, 22.217], [6.868, 8.872, 23.736], [5.834, 1.457, 14.955], [6.6, 9.809, 15.666], [8.635, 3.498, 18.112], [4.266, 9.633, 13.382], [9.257, 8.493, 12.886], [9.626, 3.602, 16.394], [0.86, 6.829, 12.301], [10.5, 6.736, 14.964], [1.937, 1.662, 17.633], [1.756, 10.027, 16.279], [7.1, 4.873, 14.196], [9.895, 1.772, 16.418], [5.813, 5.505, 19.724], [1.597, 9.298, 13.795], [1.232, 0.247, 12.716], [9.841, 4.672, 11.855], [8.052, 1.12, 14.278], [5.149, 7.181, 14.0], [7.585, 7.191, 15.074], [3.923, 0.996, 15.38], [9.047, 7.152, 16.1], [6.142, 3.617, 18.184], [3.139, 9.87, 15.106], [0.299, 7.896, 13.653], [7.265, 2.048, 18.447]]}, "notes_on_the_results": {"known_limit": "Where our DFT code holds a lanthanide's 4f shell in the core, it uses pslibrary's PAW files with an added f projector. That projector was set by agreement with VASP, so a repeat in VASP isn't wholly independent. "}, "run_times": ["melt and quench of 2 cells with the learned potential PET-MAD, 64 runs (167 atoms): 2,218 to 6,392 s each on 4 vCPUs (AMD EPYC, Intel Xeon).", "r²SCAN relaxation in our DFT code, 128 runs (167 atoms): 130 to 1,013 s each on 16 vCPUs (AMD EPYC, Intel Xeon).", "HSE06 single point in our DFT code, 4 runs (167 atoms): 500 to 757 s each on 16 vCPUs (AMD EPYC)."]}